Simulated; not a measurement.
{"formula": "Cu2In2SiS6", "space_group": "Cc", "property": "surface energy and band edges", "of": {"face": "(1 0 0)", "terminations": ["CuS2, with S at 0.21 Å beneath it as cut", "InS, with Cu at 0.20 Å beneath it as cut"]}, "method": {"name": "r²SCAN on a slab", "program": "dft"}, "notes": ["The cut breaks 4.9 Cu–S (2.35 Å) and 2.4 In–S (2.49 Å) bonds per nm², for the two new faces together.", "The slab's two sides differ, so its energy and stress are their means, and any pair of numbers is in the order of the terminations.", "The slab is bare and stoichiometric. A learned potential (PET-OMat) chose its cut.", "The remaining notes are on the crystal's structure and ground state.", "r²SCAN puts Cu's and Ag's filled d levels too high, so such a compound's gap is typically 0.6 to 1.1 eV too narrow, and can close."], "caution": "Some of these results are doubtful; see the notes after them.", "values": {"mean_surface_energy_J_per_m2": null, "ionisation_energy_eV": null, "electron_affinity_eV": null}, "structure": {"cell": {"a": 11.919, "b": 6.812, "c": 12.011, "beta": 110.34}, "sites": [["Cu", "4a", 0, 0.1156, 0], ["Cu", "4a", 0.2008, 0.2714, 0.6548], ["In", "4a", 0.0167, 0.3814, 0.3053], ["In", "4a", 0.3416, 0.0711, 0.9984], ["Si", "4a", 0.267, 0.2407, 0.2401], ["S", "4a", 0.0196, 0.2276, 0.4967], ["S", "4a", 0.1906, 0.2607, 0.0536], ["S", "4a", 0.1947, 0.0119, 0.7912], ["S", "4a", 0.2143, 0.5, 0.3048], ["S", "4a", 0.3824, 0.2496, 0.6087], ["S", "4a", 0.4546, 0.242, 0.3069]], "relaxed_in": "r²SCAN", "starting_structure": "a calculated one from the Materials Project", "slab": {"atoms": 66, "thickness_A": 16.8, "surface_cell": {"a": 6.81, "b": 12.01, "gamma": 90.0}}}, "ground_state": {"method": "r²SCAN", "program": "dft", "energy_above_hull_meV_per_atom": 47, "magnetic_order": "none"}, "notes_on_the_results": {"notes": ["As cut, the slab seems to have an electric field inside, from a polar cut or from charge that passes between its sides, and it wasn't relaxed. Another termination of this face needn't have one. Such a field tilts a slab's levels, and makes its energy depend on its thickness. So its figures are unreliable, and none is given as a value."], "on_the_method": {"known_error": "None applies, since it gives no value."}}, "run_times": {"this_property": ["The learned potential PET-OMat, first guess at the structure, which DFT may not use (22 atoms): 9 s on 4 vCPUs (AMD EPYC).", "The learned potential PET-OMat, screening and relaxations of candidate slabs, 5 runs (at most 128 atoms): from 64 s (1 face) to 7.8 min (14 faces) on 16 vCPUs, summing to 17 min.", "r²SCAN single point, 37 runs: from 17 s (44 atoms, 6 k-points, cell with vacuum) to 7.4 min (132 atoms, 20 k-points, cell with vacuum) on 16 vCPUs, summing to 77 min.", "r²SCAN relaxation in a fixed cell, 8 runs (cell with vacuum): from 48 s (44 atoms, 8 k-points, 6 steps) to 8.6 min (88 atoms, 24 k-points, 10 steps) on 16 vCPUs (AMD EPYC), summing to 25 min.", "r²SCAN single point with band energies, 2 runs (bands at 17 k-points, cell with vacuum): 2.4 min (66 atoms, 15 k-points) and 6.8 min (88 atoms, 40 k-points) on 16 vCPUs (AMD EPYC).", "r²SCAN single point with band energies, 2 runs (22 atoms, bands at 1 k-point): 25 s (32 k-points) and 36 s (50 k-points) on 4 vCPUs (AMD EPYC).", "HSE06 single point (22 atoms, 32 k-points): 23 s on 32 vCPUs (AMD EPYC).", "HSE06 single point (44 atoms, 6 k-points, cell with vacuum): 2.6 min on 16 vCPUs (AMD EPYC).", "Together these used 35 vCPU-hours.", "These runs were for 9 cuts of its faces together."]}}